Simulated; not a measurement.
{"formula": "Sr2MnPt3Sn4", "space_group": "P-4m2", "property": "plasma frequency and Fermi velocity", "method": {"name": "r²SCAN", "program": "The DFT code and BoltzTraP2 26.3.1", "known_error": "In our tests on 28 metals, its plasma frequencies missed the measured ones by 13% in the median and were mostly too high, most of all in the magnets Fe and FeSn, at 1.7 and 2.6 times the measured."}, "notes": ["BoltzTraP2 interpolated the bands from 228 irreducible k-points. The sums over the Fermi surface are at 300 K, without spin–orbit coupling. The plasma frequency is Drude's, unscreened. All electrons are taken to have one mean free path λ, which isn't calculated. Correlations that make electrons heavier are left out.", "These are the figures of the magnetic order that is given, and can change much with that order.", "The remaining notes are on the crystal's structure and ground state.", "r²SCAN can give a metal moments that are too large, or that the real one lacks, and can choose the wrong order."], "caution": "The crystal's structure or ground state is in some doubt; see the notes after the results.", "values": {"plasma_frequency_eV": 4.21, "rms_fermi_velocity_1e5_m_per_s": 6.22, "resistivity_times_mean_free_path_1e-16_ohm_m2": 17.8, "lowest_plasma_frequency_eV": 2.57, "highest_plasma_frequency_eV": 4.82, "resistivity_times_mean_free_path_along_best_axis_1e-16_ohm_m2": 13.5, "resistivity_times_mean_free_path_along_worst_axis_1e-16_ohm_m2": 48.7, "spin_polarisation_of_current_percent": 16}, "structure": {"cell": {"a": 4.591, "c": 11.092}, "sites": [["Sr", "2g", 0, 0.5, 0.2479], ["Mn", "1a", 0, 0, 0], ["Pt", "1b", 0.5, 0.5, 0], ["Pt", "2g", 0, 0.5, 0.6259], ["Sn", "1c", 0.5, 0.5, 0.5], ["Sn", "1d", 0, 0, 0.5], ["Sn", "2g", 0, 0.5, 0.8673]], "relaxed_in": "r²SCAN", "starting_structure": "a calculated one from the Alexandria database"}, "ground_state": {"method": "r²SCAN", "program": "dft", "energy_above_hull_meV_per_atom": 53, "magnetic_order": "ferromagnetic", "kind_of_order_is_decided_in_this_method": false}, "notes_on_the_results": {"notes": ["The plasma frequency is 4.82 eV in the ab plane and 2.57 along c, with a root mean square of 4.21.", "The resistivity times λ is 13.5 × 10⁻¹⁶ Ω m² in the ab plane and 48.7 along c, with a harmonic mean of 17.8.", "The mean plasma frequency is 3.21 eV for the majority spin and 2.72 eV for the minority spin, which add in squares. In these sums the two spins have 0.22 and 0.19 states per eV and atom, with root-mean-square velocities of 6.54 and 5.85 × 10⁵ m/s. With one relaxation time, the current's spin polarisation is 16%, in favour of the majority spin.", "The remaining notes are on the crystal's structure and ground state.", "The magnetic order is undecided, since the lowest states are too close to rank with confidence."]}, "run_times": {"this_property": ["r²SCAN single point with band energies, 5 runs (10 atoms, 512 k-points, spin-polarised): from 25 s (bands at 40 k-points) to 2.0 min (bands at 320 k-points) on 16 vCPUs (AMD EPYC), summing to 6.0 min.", "BoltzTraP2, band interpolation and Boltzmann transport, 3 runs (10 atoms, 14 bands): from 8 s (40 irreducible k-points) to 10 s (98 irreducible k-points) on 4 vCPUs (Intel Xeon), summing to 27 s.", "Together these used 98 vCPU-minutes."]}}